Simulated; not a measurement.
{"formula": "C8H10CdClN5O2S2", "space_group": "P2_1", "property": "band gap under pressure", "method": {"name": "r²SCAN+rVV10, from cells of slightly less and more volume with the shape and atoms relaxed, at 0 K", "program": "dft", "known_error": "In our tests of r²SCAN on nine mostly stiff crystals without moments, the gap's dE/d ln V was on average 1.0 eV from the measured one and its dE/dP 7 meV per GPa, though a soft crystal's error per GPa can be many times that."}, "notes": ["Its molecules, chains or layers are only weakly bound to one another, so the modulus, and any slope per GPa, is rough.", "The remaining notes are on the crystal's structure and ground state.", "The gap in r²SCAN+rVV10 is typically 20 to 30% too narrow, by our tests."], "caution": "Some of these results are doubtful; see the notes after them.", "values": {"gap_slope_with_pressure_meV_per_GPa": -41.6, "gap_slope_with_log_volume_eV": 0.82, "least_direct_gap_slope_with_log_volume_eV": 0.82, "hydrostatic_bulk_modulus_GPa": 19.7}, "structure": {"cell": {"a": 6.927, "b": 10.2, "c": 9.261, "beta": 106.72}, "sites": [["Cd", "2a", 0.0765, -0.0009, 0.436], ["C", "2a", 0.0117, 0.7584, 0.9627], ["C", "2a", 0.0399, 0.6641, 0.8663], ["C", "2a", 0.0718, 0.5864, 0.2824], ["C", "2a", 0.084, 0.715, 0.3683], ["C", "2a", 0.2231, 0.5901, 0.8772], ["C", "2a", 0.2819, 0.213, 0.2516], ["C", "2a", 0.3908, 0.4351, 0.7922], ["C", "2a", 0.4059, 0.6051, 0.9817], ["O", "2a", -0.0014, 0.723, 0.4706], ["O", "2a", 0.173, 0.8103, 0.3268], ["N", "2a", 0.0864, 0.4724, 0.3814], ["N", "2a", 0.1271, 0.1392, 0.2545], ["N", "2a", 0.2158, 0.494, 0.7705], ["N", "2a", 0.425, 0.3355, 0.7081], ["N", "2a", 0.4648, 0.2059, 0.3532], ["H", "2a", 0.0209, 0.3924, 0.3218], ["H", "2a", 0.0769, 0.0858, 0.8008], ["H", "2a", 0.1133, 0.793, 0.0671], ["H", "2a", 0.1857, 0.5843, 0.222], ["H", "2a", 0.2349, 0.4499, 0.4271], ["H", "2a", 0.3055, 0.2907, 0.6354], ["H", "2a", 0.4514, 0.6725, 0.0752], ["H", "2a", 0.4727, 0.1508, 0.4466], ["H", "2a", 0.4334, 0.8136, 0.2963], ["H", "2a", 0.4475, 0.7874, 0.6325], ["S", "2a", 0.2307, 0.3181, 0.0969], ["S", "2a", 0.4253, 0.9928, 0.0493], ["Cl", "2a", 0.4243, 0.0138, 0.6303]], "relaxed_in": "r²SCAN+rVV10", "starting_structure": "a measured one from the Crystallography Open Database"}, "ground_state": {"method": "r²SCAN+rVV10", "program": "dft", "energy_above_hull_meV_per_atom": 170, "band_gap_eV": 2.55, "magnetic_order": "none"}, "notes_on_the_results": {"notes": ["With 2% less and more volume (steps of 0.02 in ln V), and the shape and atoms relaxed, the pressure changes by +0.43 and −0.36 GPa, which is a bulk modulus of 19.7 GPa. Each 1% of volume changes a by 0.24%, b by 0.26% and c by 0.45%, and the angles too.", "The r²SCAN+rVV10 gap changes by −16 meV when squeezed and by +16 meV when stretched, so dE/d ln V is 0.82 eV and dE/dP is −41.6 meV per GPa.", "The gap stays direct, so the least direct gap has nearly the same slope.", "A slope of under 1 eV in the volume is within the method's error, so even its sign is unsure."]}, "run_times": {"this_property": ["r²SCAN+rVV10 relaxation in a fixed cell, 9 runs (58 atoms, 72 k-points): from 53 s (4 steps) to 2.8 min (6 steps) on 16 vCPUs, summing to 16 min.", "r²SCAN+rVV10 single point with band energies, 3 runs (58 atoms, 20 k-points): from 17 s to 41 s (both of those: bands at 39 k-points) on 16 vCPUs, summing to 91 s.", "Together these used 4.6 vCPU-hours."]}}